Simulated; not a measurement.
{"series": "Guests making the same hops into vacancies of amorphous TaC, in which only the guest changes", "guest": "Sn", "host": "amorphous TaC", "what": "One Sn atom on a site of Ta, hopping into a vacancy of that site's element beside it. A real glass needn't diffuse by vacancies, which can close up, above all when it's warm.", "method": "Plane-wave PAW DFT in our DFT code, in neutral cells at the host's own lattice, with a Gaussian smearing of 0.1 eV and no vibrational terms. r²SCAN relaxed the atoms to about 0.025 eV/Å, and ran climbing-image elastic bands to 0.06, at the one k-point (¼, ¼, ¼) and without the program's default test that a top has only one unstable direction. Its energies are single points with a search for lower electronic states, on a shifted 2×2×2 mesh, with a smooth cutoff centred on 510 eV, and are extrapolated to no smearing. PBEsol and RPBE have the same structures, scaled to the host's volume in that functional, with no relaxation or search of their own, so a very low barrier can come out negative. They start from r²SCAN's state, or for a foreign guest from V to Ni afresh, with a moment on it.", "search": "The learned potential PET-MAD-S 1.6 tried 24 random vacancies, each with up to three of its nearest like atoms. 20 stayed open at both ends of a hop with a barrier, and each took its easiest such hop. r²SCAN ran 12 of them for the host's own atom, and these are among those that it confirmed. So they aren't a fair sample of all its sites, and probably favour that atom over a guest. A guest starts from that atom's band. The potential also relaxed three bowed paths for it, and r²SCAN ran the lowest that went another way, if that was about as low. Other neighbours' hops, and the vacancy's way back round the guest, weren't tried.", "definitions": "The substitution energy is that of exchanging a host atom for the guest, with both elements as reservoirs. It and the binding count from any lower state to which the host relaxed once its atom was put back (host_settled_by_eV). A vacancy's formation energy is against its own element too. The binding is positive where the guest makes the vacancy cheaper to form. The barrier is the path's top over its start. The activation over the host's own atom is the guest's barrier, less that atom's on the same hop and less the binding. An element's reference is its crystal, relaxed in each functional: white (β) Sn; body-centred cubic Ta. A rate is (kT/h) exp(−barrier/kT), with that prefactor assumed, for a guest that is already at the start. It ignores the hop back, and so is no rate of diffusion. Neighbours lie within 0.45 Å of the sum of the two covalent radii. Charges and volumes are Bader's, and are null where the program warned of unstable basins at or beside the guest, and for Be, whose charges proved erratic. Moments are Hirshfeld's, and in a host that is otherwise no magnet a small one on the cell alone may be an artefact. atoms_near lists those within 3.6 Å of the guest, by their x, y and z from it in Å. band is at the one k-point, and gives each image's distance of the guest from its start in Å, and its energy in eV. Of the other bands, an unfinished one was usually stopped as too high, so its top is no saddle, and one to no well ends under 0.05 eV below its top. band's_warnings are the program's own codes. estimated_change_at_a_relaxed_volume_eV comes from the pressures and the bulk modulus, and isn't included in any value.", "lab_check": "This sort of host hasn't been checked. In metallic glasses, changes between guests in the main method's mean activation over the host's own atom missed those in measured activation energies of diffusion by 105% of their size.", "known_errors": "Sites differ, and one guest's barriers in one host scatter by a median 60% of their mean. A missed path leaves a barrier too high. Twice as many bowed paths from another seed moved 48 barriers by a mean of 0.000 eV (0.0% of their mean size). Going from the one k-point to the mesh moved 1309 barriers of voids and vacancies by a mean of 0.05 eV (5% of their mean size), and a 3×3×3 mesh then moved 16 voids' barriers by a mean of 0.02 eV (1% of their mean size). VASP's r²SCAN, on the same structures, differed from 23 barriers by a mean of 0.005 eV (0.5% of their mean size). The test of a top's order left 13 voids' barriers unchanged, 12 of them in metallic glasses. Three more, in trial cells of nitrides, gave no comparison, as the repeat found a lower start. No larger cell was tried.", "the_host": {"cells": "3 periodic cells with no surface, chosen from four or five for a low energy and no strong Bragg peak, though so small a cell can be partly ordered or demixed. Learned potentials quenched them from the melt (NEP89, under 1 GPa, at about 800 K/ps; PET-MAD-S 1.6 at about 400 K/ps). The learned PET-MAD-S 1.6 annealed each briefly and kept whichever of 440 or more local disturbances, swaps of unlike atoms among them, lowered it, and r²SCAN relaxed it to about zero stress. Such a glass can still settle further, and a deposited film can be more porous, less pure or crystalline.", "atoms_in_a_cell": {"C": 56, "Ta": 56}, "in_r²SCAN_without_spin": {"density_g_cm3": 13.17, "one_cell's_rough_bulk_modulus_GPa": 240, "states_at_the_Fermi_level_per_eV_and_atom": 0.29, "mean_Bader_charges_e": {"C": -1.66, "Ta": 1.66}}}, "over_the_hops": {"on_Ta_sites": {"substitution_energy_eV": {"count": 4, "mean": {"r²SCAN": 3.91, "PBEsol": 3.86, "RPBE": 3.77}, "r²SCAN's_range": [3.54, 4.37], "r²SCAN's_standard_error": 0.18, "methods'_agreement_beyond_0.05_eV": {"on_each_member's_sign": {"agree": 4, "disagree": 0}, "on_each_pair's_order": {"agree": 6, "disagree": 0}}}, "binding_to_the_vacancy_eV": {"count": 3, "mean": {"PBEsol": 0.9, "RPBE": 0.83}, "r²SCAN's_range": [0.08], "r²SCAN's_standard_error": 0.41, "methods'_agreement_beyond_0.05_eV": {"on_each_member's_sign": {"agree": 2, "disagree": 0, "too_close_to_tell": 1}, "on_each_pair's_order": {"agree": 3, "disagree": 0}}}, "barrier_eV": {"count": 2, "mean": {"r²SCAN": 0.96, "PBEsol": 0.92, "RPBE": 0.9}, "r²SCAN's_range": [0.84, 1.09], "r²SCAN's_standard_error": 0.13, "methods'_agreement_beyond_0.05_eV": {"on_each_member's_sign": {"agree": 2, "disagree": 0}, "on_each_pair's_order": {"agree": 0, "disagree": 0, "too_close_to_tell": 1}}}, "activation_over_the_host's_own_atom_eV": {"count": 2, "mean": {"r²SCAN": -1.42, "PBEsol": -1.55, "RPBE": -1.38}, "r²SCAN's_range": [-2.12, -0.72], "r²SCAN's_standard_error": 0.7, "methods'_agreement_beyond_0.05_eV": {"on_each_member's_sign": {"agree": 2, "disagree": 0}, "on_each_pair's_order": {"agree": 1, "disagree": 0}}}}}, "hops": [{"hop": 1, "cell": 1, "between_sites_of": "Ta", "no_barrier": "From both sites the guest relaxed to within 1 Å of one place, so it makes no hop between them.", "substitution_energy_eV": {"r²SCAN": 3.54, "PBEsol": 3.49, "RPBE": 3.41}, "binding_to_the_vacancy_eV": {"r²SCAN": 1.12, "PBEsol": 1.2, "RPBE": 1.07}, "barrier_of_the_host's_own_atom_eV": {"r²SCAN": 0.95, "PBEsol": 1.05, "RPBE": 0.99}, "in_r²SCAN": {"with_no_vacancy": {"distance_from_the_site_Å": 0.2, "neighbours": {"C": {"count": 4, "shortest_Å": 2.29, "mean_Å": 2.44}, "Ta": {"count": 9, "shortest_Å": 2.93, "mean_Å": 3.1}}, "charge_e": 0.66, "volume_Å³": 17.4, "moment_μB": 0.0}, "at_the_start": {"neighbours": {"C": {"count": 2, "shortest_Å": 2.11, "mean_Å": 2.24}, "Ta": {"count": 7, "shortest_Å": 2.89, "mean_Å": 3.25}}, "charge_e": 0.87, "volume_Å³": 18.9, "moment_μB": 0.0}}}, {"hop": 2, "cell": 2, "between_sites_of": "Ta", "doubts": ["Some of these results are doubtful; see the notes after them."], "barrier_eV": {"r²SCAN": 0.84, "PBEsol": 0.93, "RPBE": 0.88}, "end_over_start_eV": {"r²SCAN": 0.31, "PBEsol": 0.61, "RPBE": 0.4}, "substitution_energy_eV": {"r²SCAN": 4.37, "PBEsol": 4.31, "RPBE": 4.25}, "binding_to_the_vacancy_eV": {"r²SCAN": 0.08, "PBEsol": 0.05, "RPBE": 0.08}, "activation_over_the_host's_own_atom_eV": {"r²SCAN": -0.72, "PBEsol": -0.59, "RPBE": -0.62}, "barrier_of_the_host's_own_atom_eV": {"r²SCAN": 1.48, "PBEsol": 1.48, "RPBE": 1.42}, "vacancy's_formation_energy_with_no_guest_eV": {"r²SCAN": 2.58, "PBEsol": 2.63, "RPBE": 2.32}, "log10_of_the_hop's_rate_per_s": {"100 °C": {"r²SCAN": 1.6, "PBEsol": 0.3, "RPBE": 1.0, "spread": 1.3}, "400 °C": {"r²SCAN": 6.9, "PBEsol": 6.2, "RPBE": 6.5, "spread": 0.7}}, "in_r²SCAN": {"with_no_vacancy": {"distance_from_the_site_Å": 0.2, "neighbours": {"C": {"count": 5, "shortest_Å": 2.28, "mean_Å": 2.38}, "Ta": {"count": 10, "shortest_Å": 2.86, "mean_Å": 3.16}}, "charge_e": 1.09, "volume_Å³": 14.8, "moment_μB": 0.0}, "at_the_start": {"neighbours": {"C": {"count": 5, "shortest_Å": 2.21, "mean_Å": 2.37}, "Ta": {"count": 9, "shortest_Å": 2.94, "mean_Å": 3.18}}, "charge_e": 1.24, "volume_Å³": 15.0, "moment_μB": 0.0}, "at_the_top": {"neighbours": {"C": {"count": 5, "shortest_Å": 2.12, "mean_Å": 2.26}, "Ta": {"count": 8, "shortest_Å": 2.87, "mean_Å": 3.13}}, "charge_e": 1.29, "volume_Å³": 14.3, "moment_μB": 0.0, "atoms_near": "C 1.62 -1.37 0.17; C -1.48 -1.51 -0.44; C 0.50 1.85 1.30; C 0.13 0.14 2.32; C 0.30 1.56 -1.78; Ta 1.86 2.14 -0.43; Ta -1.08 2.64 -0.40; Ta 0.17 -2.86 -0.40; Ta -2.91 0.02 -0.26; Ta -1.62 1.31 2.25; Ta 2.03 -1.49 2.29; Ta -1.34 1.05 -3.04; C 3.30 0.76 -0.93; Ta -1.63 -1.78 -2.58"}, "moving_most_across_the_top": "C, 2.3 Å from the guest", "at_the_end": {"neighbours": {"C": {"count": 5, "shortest_Å": 2.12, "mean_Å": 2.29}, "Ta": {"count": 6, "shortest_Å": 2.87, "mean_Å": 2.97}}, "charge_e": 1.22, "volume_Å³": 14.5, "moment_μB": 0.0}, "jump_Å": 2.45, "neighbours_left_behind": 10, "other_atoms_that_moved_over_1_Å": [], "band": [[0.0, 0.0], [0.1, 0.01], [0.7, 0.11], [1.4, -0.13], [2.0, -0.28], [2.2, -0.33], [2.2, -0.05], [2.3, 0.76], [2.5, 0.27]], "band's_warnings": ["neb_end_point"], "moved_with_spin": false, "rise_in_the_cell's_pressure_from_start_to_top_GPa": 0.53, "estimated_change_at_a_relaxed_volume_eV": {"barrier": 0.01}}, "notes_on_the_results": {"doubts": ["Between its ends the band dips 0.3 eV below both, so the barrier isn't that of leaving the lowest state on the way."]}}, {"hop": 3, "cell": 2, "between_sites_of": "Ta", "no_barrier": "The guest hardly rests at its start, as its path rises by under 0.05 eV, on the band or in the single points.", "no_binding": "The pair falls from its start with hardly any barrier, so that is no resting place.", "substitution_energy_eV": {"r²SCAN": 4.04, "PBEsol": 3.91, "RPBE": 3.89}, "barrier_of_the_host's_own_atom_eV": {"r²SCAN": 1.49, "PBEsol": 1.47, "RPBE": 1.4}, "vacancy's_formation_energy_with_no_guest_eV": {"PBEsol": 3.8, "RPBE": 3.34}, "in_r²SCAN": {"with_no_vacancy": {"distance_from_the_site_Å": 0.2, "neighbours": {"C": {"count": 5, "shortest_Å": 2.34, "mean_Å": 2.4}, "Ta": {"count": 9, "shortest_Å": 2.82, "mean_Å": 3.18}}, "charge_e": 1.03, "volume_Å³": 15.5, "moment_μB": 0.0}, "at_the_start": {"neighbours": {"C": {"count": 3, "shortest_Å": 2.15, "mean_Å": 2.35}, "Ta": {"count": 7, "shortest_Å": 2.92, "mean_Å": 3.3}}, "charge_e": 1.24, "volume_Å³": 17.1, "moment_μB": 0.0}}}, {"hop": 4, "cell": 3, "between_sites_of": "Ta", "doubts": ["Some of these results are doubtful; see the notes after them."], "barrier_eV": {"r²SCAN": 1.09, "PBEsol": 0.91, "RPBE": 0.91}, "end_over_start_eV": {"r²SCAN": 1.09, "PBEsol": 0.91, "RPBE": 0.91}, "substitution_energy_eV": {"RPBE": 3.55}, "binding_to_the_vacancy_eV": {"PBEsol": 1.45, "RPBE": 1.34}, "activation_over_the_host's_own_atom_eV": {"r²SCAN": -2.12, "PBEsol": -2.5, "RPBE": -2.15}, "barrier_of_the_host's_own_atom_eV": {"r²SCAN": 1.77, "PBEsol": 1.96, "RPBE": 1.72}, "vacancy's_formation_energy_with_no_guest_eV": {"r²SCAN": 3.44, "PBEsol": 4.07, "RPBE": 3.24}, "log10_of_the_hop's_rate_per_s": {"100 °C": {"r²SCAN": -1.9, "PBEsol": 0.6, "RPBE": 0.6, "spread": 2.5}, "400 °C": {"r²SCAN": 5.0, "PBEsol": 6.3, "RPBE": 6.4, "spread": 1.4}}, "in_r²SCAN": {"with_no_vacancy": {"distance_from_the_site_Å": 0.5, "neighbours": {"C": {"count": 1, "shortest_Å": 2.49, "mean_Å": 2.49}, "Ta": {"count": 8, "shortest_Å": 2.9, "mean_Å": 3.1}}, "charge_e": -0.07, "volume_Å³": 21.7, "moment_μB": 0.0}, "at_the_start": {"neighbours": {"C": {"count": 2, "shortest_Å": 2.31, "mean_Å": 2.38}, "Ta": {"count": 7, "shortest_Å": 2.95, "mean_Å": 3.19}}, "charge_e": 0.41, "volume_Å³": 22.3, "moment_μB": 0.0}, "at_the_top": {"neighbours": {"C": {"count": 2, "shortest_Å": 2.17, "mean_Å": 2.25}, "Ta": {"count": 7, "shortest_Å": 3.01, "mean_Å": 3.21}}, "charge_e": 0.9, "volume_Å³": 18.6, "moment_μB": 0.0, "atoms_near": "C -0.24 1.66 1.38; C -1.15 1.15 -1.67; C 2.15 0.08 -1.61; C -0.89 -2.67 0.63; C -0.25 -1.99 -2.16; C 2.02 -2.01 0.81; Ta 0.81 1.37 -2.55; Ta 0.17 0.50 3.04; Ta -1.05 2.98 -0.07; Ta -2.43 -1.29 1.58; Ta 0.48 -2.42 2.21; Ta -3.17 0.47 -0.95; Ta 0.82 -3.21 -0.81; Ta -2.07 -2.66 -1.19"}, "moving_most_across_the_top": "C, 4.5 Å from the guest", "at_the_end": {"neighbours": {"C": {"count": 2, "shortest_Å": 2.17, "mean_Å": 2.25}, "Ta": {"count": 7, "shortest_Å": 3.01, "mean_Å": 3.21}}, "charge_e": 0.9, "volume_Å³": 18.6, "moment_μB": 0.0}, "jump_Å": 1.89, "neighbours_left_behind": 5, "other_atoms_that_moved_over_1_Å": [], "band": [[0.0, 0.0], [0.2, 0.09], [0.6, 0.37], [1.1, 0.85], [1.6, 1.03], [1.8, 1.03], [1.9, 1.02], [1.9, 1.05]], "band's_warnings": ["barrier_unreliable"], "moved_with_spin": false, "rise_in_the_cell's_pressure_from_start_to_top_GPa": 0.71, "estimated_change_at_a_relaxed_volume_eV": {"barrier": -0.05}}, "notes_on_the_results": {"doubts": ["The motion across the top is chiefly that of other atoms, so the barrier of the hopping atom's own step may differ.", "The end lies under 0.05 eV below the top, on the band or in the single points, so the guest may fall straight back."]}}], "run_times": ["r²SCAN relaxations and elastic bands in our DFT code, for a hop into a vacancy, 4 runs (111 atoms): 25 to 54 s each on one H200.", "searches for lower electronic states, and single points in r²SCAN, PBEsol and RPBE, in our DFT code, 6 runs (111 to 112 atoms): 33 to 118 s each on one H200.", "a search for paths on the learned potential PET-MAD-S 1.6, 4 runs (111 atoms): 351 to 592 s each on 4 vCPUs (AMD EPYC).", "r²SCAN relaxations and elastic bands in our DFT code, for a hop into a vacancy, 4 runs (111 atoms): 431 to 2,107 s each on 16 vCPUs (AMD EPYC, AMD EPYC 9755, Intel Xeon, Intel Xeon 6975P-C).", "searches for lower electronic states, and single points in r²SCAN, PBEsol and RPBE, in our DFT code, 8 runs (111 to 112 atoms): 768 to 5,589 s each on 16 vCPUs (AMD EPYC, AMD EPYC 9755, Intel Xeon, Intel Xeon 6975P-C).", "r²SCAN relaxations in our DFT code, of a guest on the host's site, 4 runs (112 atoms): 166 to 268 s each on 8 vCPUs (AMD EPYC).", "r²SCAN relaxation of an element's crystal in our DFT code, 2 runs (1 to 2 atoms): 11 to 33 s each on 8 vCPUs (AMD EPYC).", "PBEsol relaxation of an element's crystal in our DFT code, 2 runs (1 to 2 atoms): 8 to 26 s each on 8 vCPUs (AMD EPYC).", "RPBE relaxation of an element's crystal in our DFT code, 2 runs (1 to 2 atoms): 9 to 28 s each on 8 vCPUs (AMD EPYC).", "searches for lower electronic states, and single points in r²SCAN, PBEsol and RPBE, in our DFT code (112 atoms): 33 s on one H100."]}